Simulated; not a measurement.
{"formula": "Ti2NbIr5", "space_group": "Pbam", "property": "orbital make-up of the electronic states", "method": {"name": "r²SCAN, with Löwdin's projections of the states", "program": "our DFT code", "known_error": "In our tests on 61 crystals, our DFT code and VASP agreed within 0.05 eV on a centre and 1 point on a share nine times in ten, but another choice of orbitals often changes a share by 10 to 60% of itself, and typically moves a centre by 0.1 eV, or by 0.3 for an early metal's d and 0.7 for a metal's p."}, "notes": ["Our DFT code projects the states on free atoms' orbitals, made orthogonal by Löwdin's method, and our own script averages over energy, so counts and shares are approximate.", "A shell's centre is the mean energy of the middle 80% of its filled states, over all its element's atoms, and its marks are the means around their 10% and 90% points. Its count includes its share of the bonds, so a formally empty shell has one too.", "Energies are from the Fermi level, and states are counted down to −12 eV, or −17 for Ti 3d and Nb 4d. A shell may have gaps between its marks, so its centre is a mean and needn't be a level. Weight in a distant band can pull a mark far out, and the centre too.", "Densities of states are of both spins, and are converged to about 5%, except beside narrow peaks and in dips. Those at the Fermi level are averaged over about 0.1 eV, so beside a steep edge they take in its tail.", "The rest of the states lies in shells that aren't named, such as most elements' outer s, or in no orbital, as between the atoms. Most metals' empty p shells aren't projected on, so their neighbours' counts and shares take in part of that weight.", "These states are calculated without spin–orbit coupling, which would split Ir 5d."], "values": {"filled_shells": {"Ti 3d": {"electrons_per_atom": 2.8, "centre_eV": -2.79, "lower_mark_eV": -5.7, "upper_mark_eV": -0.6}, "Nb 4d": {"electrons_per_atom": 4.1, "centre_eV": -3.38, "lower_mark_eV": -5.9, "upper_mark_eV": -0.7}, "Ir 5d": {"electrons_per_atom": 7.9, "centre_eV": -3.44, "lower_mark_eV": -5.7, "upper_mark_eV": -1.2}}, "states_at_the_fermi_level_per_eV_per_atom": 0.52, "mean_states_per_eV_per_atom_in_ranges_from_the_fermi_level": {"−1.5 to 0 eV": 0.77, "−0.3 to 0 eV": 0.55, "0 to 0.3 eV": 0.47, "0 to 1.5 eV": 0.78}, "shares_at_the_fermi_level_percent": {"Ir 5d": 43, "Ti 3d": 22, "Nb 4d": 18, "the rest": 17}, "states_at_the_fermi_level_per_eV_per_atom_of_its_element": {"Ti 3d": 0.46, "Nb 4d": 0.75, "Ir 5d": 0.36}}, "structure": {"cell": {"a": 5.519, "b": 10.941, "c": 3.971}, "sites": [["Ti", "4g", 0.1923, 0.3586, 0], ["Nb", "2b", 0, 0, 0.5], ["Ir", "2d", 0, 0.5, 0.5], ["Ir", "4g", 0.2231, 0.118, 0], ["Ir", "4h", 0.0403, 0.754, 0.5]], "relaxed_in": "r²SCAN", "starting_structure": "a calculated one from the Alexandria database"}, "ground_state": {"method": "r²SCAN", "program": "our DFT code", "energy_above_hull_meV_per_atom": 69, "magnetic_order": "none"}, "notes_on_the_results": {"notes": ["Within 1.5 eV of the Fermi level the density of states, per eV and atom and averaged over about 0.1 eV, is highest (1.37) at the upper end of that range. Within 1.5 eV of the Fermi level it is lowest (0.46) at +0.15 eV."]}, "run_times": {"this_property": ["Our DFT code, r²SCAN single point with density of states (16 atoms, 252 k-points, 1,224-point k-mesh for the density of states): 66 s on 16 vCPUs (Intel Xeon)."]}}